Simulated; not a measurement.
{"formula": "Cs2LiGaF6", "space_group": "P-3m1", "property": "band gap under pressure", "method": {"name": "r²SCAN, from cells of slightly less and more volume with the shape and atoms relaxed, at 0 K", "program": "dft", "known_error": "In our tests of r²SCAN on nine mostly stiff crystals without moments, the gap's dE/d ln V was on average 1.0 eV from the measured one and its dE/dP 7 meV per GPa, though a soft crystal's error per GPa can be many times that."}, "notes": ["The remaining notes are on the crystal's structure and ground state.", "The gap of a halide in r²SCAN is typically 25 to 35% too narrow, by our tests."], "values": {"gap_slope_with_pressure_meV_per_GPa": 171, "gap_slope_with_log_volume_eV": -4.9, "least_direct_gap_slope_with_log_volume_eV": -4.96, "hydrostatic_bulk_modulus_GPa": 28.7}, "structure": {"cell": {"a": 6.231, "c": 5.047}, "sites": [["Cs", "2d", "1/3", "2/3", 0.2276], ["Li", "1a", 0, 0, 0], ["Ga", "1b", 0, 0, 0.5], ["F", "6i", 0.1388, 0.8612, 0.731]], "relaxed_in": "r²SCAN", "starting_structure": "a measured one from the Crystallography Open Database"}, "ground_state": {"method": "r²SCAN", "program": "dft", "energy_above_hull_meV_per_atom": 0, "band_gap_eV": 7.47, "magnetic_order": "none"}, "notes_on_the_results": {"notes": ["With 2% less and more volume (steps of 0.02 in ln V), and the shape and atoms relaxed, the pressure changes by +0.61 and −0.54 GPa, which is a bulk modulus of 28.7 GPa. Each 1% of volume changes a by 0.37% and c by 0.26%.", "The r²SCAN gap changes by +98 meV when squeezed and by −98 meV when stretched, so dE/d ln V is −4.90 eV and dE/dP is 170.9 meV per GPa.", "The least direct gap changes by +100 meV when squeezed and by −98 meV when stretched, so its dE/d ln V is −4.96 eV and its dE/dP is 172.8 meV per GPa."]}, "run_times": {"this_property": ["r²SCAN relaxation in a fixed cell, 5 runs (10 atoms, 252 k-points): from 5 s (1 step) to 15 s (4 steps) on 16 vCPUs (AMD EPYC), summing to 40 s.", "r²SCAN single point with band energies, 3 runs (10 atoms, 80 k-points): from 9 s (bands at 50 k-points) to 10 s (bands at 51 k-points) on 4 vCPUs (AMD EPYC), summing to 28 s.", "Together these used 13 vCPU-minutes."]}}